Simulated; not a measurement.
{"formula": "Ni2CoTe2", "space_group": "Ibam", "property": "orbital make-up of the electronic states", "method": {"name": "r²SCAN, with Löwdin's projections of the states", "program": "our DFT code", "known_error": "In our tests on 61 crystals, our DFT code and VASP agreed within 0.05 eV on a centre and 1 point on a share nine times in ten, but another choice of orbitals often changes a share by 10 to 60% of itself, and typically moves a centre by 0.1 eV, or by 0.3 for an early metal's d and 0.7 for a metal's p."}, "notes": ["Our DFT code projects the states on free atoms' orbitals, made orthogonal by Löwdin's method, and our own script averages over energy, so counts and shares are approximate.", "A shell's centre is the mean energy of the middle 80% of its filled states, over all its element's atoms, and its marks are the means around their 10% and 90% points. Its count includes its share of the bonds, so a formally empty shell has one too.", "Energies are from the Fermi level, and states are counted down to −12 eV, or −17 for Te 5s and Te 5p. A shell may have gaps between its marks, so its centre is a mean and needn't be a level. Weight in a distant band can pull a mark far out, and the centre too.", "Densities of states are of both spins, and are converged to about 5%, except beside narrow peaks and in dips. Those at the Fermi level are averaged over about 0.1 eV, so beside a steep edge they take in its tail.", "The rest of the states lies in shells that aren't named, such as most elements' outer s, or in no orbital, as between the atoms. Most metals' empty p shells aren't projected on, so their neighbours' counts and shares take in part of that weight.", "These states are calculated without spin–orbit coupling, which would split Te 5p."], "values": {"filled_shells": {"Ni 3d": {"electrons_per_atom": 8.9, "centre_eV": -1.74, "lower_mark_eV": -3.4, "upper_mark_eV": -0.7}, "Co 3d": {"electrons_per_atom": 8.0, "centre_eV": -1.83, "lower_mark_eV": -4.1, "upper_mark_eV": -0.6}, "Te 5s": {"electrons_per_atom": 1.8, "centre_eV": -12.68, "lower_mark_eV": -13.8, "upper_mark_eV": -7.7}, "Te 5p": {"electrons_per_atom": 4.2, "centre_eV": -4.87, "lower_mark_eV": -7.0, "upper_mark_eV": -2.0}}, "states_at_the_fermi_level_per_eV_per_atom": 0.45, "mean_states_per_eV_per_atom_in_ranges_from_the_fermi_level": {"−1.5 to 0 eV": 1.58, "−0.3 to 0 eV": 0.6, "0 to 0.3 eV": 0.5, "0 to 1.5 eV": 0.55}, "shares_at_the_fermi_level_percent": {"Ni 3d": 46, "Co 3d": 25, "Te 5p": 21, "Te 5s": 2, "the rest": 6}, "states_at_the_fermi_level_per_eV_per_atom_of_its_element": {"Ni 3d": 0.52, "Co 3d": 0.56, "Te 5s": 0.021, "Te 5p": 0.24}}, "structure": {"cell": {"a": 5.989, "b": 10.437, "c": 5.179}, "sites": [["Ni", "8j", 0.1532, 0.3934, 0], ["Co", "4a", 0, 0, 0.25], ["Te", "8j", 0.2436, 0.1432, 0]], "relaxed_in": "r²SCAN", "starting_structure": "a calculated one from the Alexandria database"}, "ground_state": {"method": "r²SCAN", "program": "our DFT code", "energy_above_hull_meV_per_atom": 145, "magnetic_order": "none"}, "notes_on_the_results": {"notes": ["Within 1.5 eV of the Fermi level the density of states, per eV and atom and averaged over about 0.1 eV, is highest (3.17) at the lower end of that range. Within 1.5 eV of the Fermi level it is lowest (0.32) at the upper end of that range."]}, "run_times": {"this_property": ["Our DFT code, r²SCAN single point with density of states (10 atoms, 8×8×8 k-mesh, 14×14×14 k-mesh for the density of states): 69 s on 16 vCPUs (Intel Xeon)."]}}